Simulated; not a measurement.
{"formula": "SnSiF6", "space_group": "C2/c", "property": "Mössbauer parameters", "of": {"nucleus": "119Sn"}, "method": {"name": "r²SCAN", "program": "dft", "known_error": "In our tests its isomer shifts missed 27 measured ones by 0.12 mm/s on average, and its splittings were typically a quarter off, and too large for tin(II)."}, "notes": ["The parameters are for atoms at rest. Velocities are for the γ ray of 23.87 keV. The splitting has the sign of eQVzz, for the excited level's tabulated quadrupole moment Q of −132 mb (Stone, IAEA, INDC(NDS)-0833, 2021).", "The isomer shift is against CaSnO₃ or SnO₂, from the density at the nucleus by a straight line that is fitted to the measured shifts of 27 sites. How well it ranks similar crystals hasn't been tested.", "Spin–orbit coupling is left out, which can move the gradients at and beside Sn. In our tests it moved some heavy elements' by next to nothing, and Bi's in Bi₂Se₃ by over half.", "The remaining notes are on the crystal's structure and ground state.", "The gap of a halide in r²SCAN is typically 25 to 35% too narrow, by our tests."], "structure": {"cell": {"a": 9.285, "b": 4.861, "c": 9.304, "beta": 103.39}, "sites": [["Sn", "4e", 0, 0.2367, 0.25], ["Si", "4c", 0.25, 0.25, 0], ["F", "8f", 0.0942, 0.3955, 0.8871], ["F", "8f", 0.1519, 0.0294, 0.5157], ["F", "8f", 0.2027, 0.3888, 0.1506]], "relaxed_in": "r²SCAN", "starting_structure": "a guess, made by putting other elements into another crystal's structure, and relaxing or resizing it with learned potentials"}, "values": {"sites": {"Sn": {"isomer_shift_mm_per_s": 4.4, "quadrupole_splitting_mm_per_s": 0.71, "Vzz_1e21_V_per_m2": -8.46, "asymmetry": 0.17, "Vzz_axis": "along b"}}}, "ground_state": {"method": "r²SCAN", "program": "dft", "energy_above_hull_meV_per_atom": 0, "magnetic_order": "none"}, "notes_on_the_results": {"notes": ["By Löwdin's projections, Sn's valence shell holds 1.89 s and 0.85 p electrons, of which the p orbital along the axis of Vzz holds 0.34 electrons, and the two across it 0.26 each on average. These counts move charge from anions to cations, so they compare only between sites with like neighbours, and to about 0.03 electron. In our tests an imbalance of under 0.2 electron followed the gradient poorly. In a few test crystals an s electron was worth about +3.6 mm/s of shift, and a p electron −0.4."]}, "run_times": {"this_property": ["r²SCAN single point with electric field gradients (16 atoms, 200 k-points): 5 s on 16 vCPUs (AMD EPYC).", "r²SCAN single point (16 atoms, 200 k-points): 10 s on 16 vCPUs (AMD EPYC).", "Together these used 4.0 vCPU-minutes."]}}